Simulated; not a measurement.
{"formula": "SrBr2·2H2O", "space_group": "C2/c", "property": "refractive index and optical absorption", "method": {"name": "r²SCAN by independent particles, moved to HSE06's gap, without excitons, local fields, phonons or spin–orbit coupling", "program": "dft", "known_error": "In our tests on 54 crystals with direct gaps over 1.2 eV, it missed the refractive index measured below the gap by 3% on average, while Abbe numbers were about a quarter too high, and absorption near the edge was often only half the measured."}, "notes": ["The remaining notes are on the crystal's structure and ground state.", "The gap in r²SCAN is typically 20 to 30% too narrow, by our tests."], "caution": "Some of these results are doubtful; see the notes after them.", "values": {"refractive_index_at_long_wavelengths": 1.73, "electronic_permittivity": 3.0, "refractive_index_at_589_nm": 1.76, "refractive_index_at_589_nm_by_polarisation": {"nearly perpendicular to the ab plane": 1.72, "at 6° from a": 1.78, "along b": 1.78}, "birefringence_at_long_wavelengths": 0.056, "birefringence_at_589_nm": 0.058, "abbe_number": 39, "onset_of_direct_absorption_at_1_per_μm_eV": 5.51, "onset_above_band_gap_eV": 0.06, "onset_of_direct_absorption_at_10_per_μm_eV": 6.31, "direct_absorption_at_589_nm_per_μm": 0, "efficiency_of_an_ideal_solar_cell_0.5_μm_thick_by_direct_absorption_percent": 0.0}, "structure": {"cell": {"a": 9.749, "b": 6.985, "c": 8.125, "beta": 102.15}, "sites": [["Sr", "4e", 0, 0.1045, 0.25], ["O", "8f", 0.0135, 0.2122, 0.9437], ["H", "8f", 0.0702, 0.285, 0.6067], ["H", "8f", 0.0904, 0.2997, 0.9352], ["Br", "8f", 0.2051, 0.4636, 0.3171]], "relaxed_in": "r²SCAN", "starting_structure": "a guess, made by putting other elements into another crystal's structure, and relaxing or resizing it with learned potentials"}, "ground_state": {"method": "r²SCAN", "program": "dft", "energy_above_hull_meV_per_atom": 0, "magnetic_order": "none"}, "notes_on_the_results": {"notes": ["Every transition is moved up by 0.57 eV, which makes the least direct gap 5.49 eV, as in HSE06. The band gap in HSE06 is 5.46 eV, and without phonons nothing is absorbed between the two.", "The transition across r²SCAN's least direct gap, at Γ, is allowed: its Kane energy 2|p|²/m is 6.49 eV, as a mean over polarisations. That is summed over the 2 transitions within about 0.03 eV of the lowest.", "Some polarisation reaches 1 per μm at 5.50 eV, and at 5.94 eV all of them do, a spread of 0.44 eV. The first polarisation lies along b and the last at 5° from a, 90° apart.", "Up to 12 eV, the mean ε₂, smoothed by 0.1 eV, has a peak of 5.4 at 8.3 eV.", "Spin–orbit coupling, which is left out, narrows the least direct gap by 0.16 eV, and may move the onsets by as much.", "The onsets share the error of HSE06's gap. In our tests on crystals other than halides to which it gave 4 to 6 eV, HSE06 missed 14 measured band gaps by 0.4 eV on average, nearly always too narrow, and 28 edges of absorption by as much, either way."]}, "run_times": {"this_property": ["HSE06 single point with band energies (18 atoms, 30 k-points, bands at 5 k-points): 23 s on 16 vCPUs (Intel Xeon).", "r²SCAN single point with independent-particle optics (18 atoms, 72 k-points, 36-point k-mesh for the optics, 107 bands, k·p interpolation between the k-points): 76 s on 4 vCPUs (Intel Xeon).", "r²SCAN single point with independent-particle optics (18 atoms, 72 k-points, 1 k-point for the optics, 46 empty bands): 23 s on 4 vCPUs (Intel Xeon).", "Together these used 13 vCPU-minutes."]}}